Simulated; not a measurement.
{"material": "amorphous SiO₂/largely crystalline HfO₂ with an oxide layer of Hg", "family": "dipole layers between amorphous silica and largely crystalline hafnia", "design": {"dopant": "Hg", "codopant": null, "share": 50}, "added_cations_1e14_per_cm2": {"Hg": 7.26}, "method": "Learned potentials made this structure. NEP89 quenched the two films, and PET-MAD relaxed them, and then, with every mass set to 25 u, melted the middle of the stack at 5000 K, held it at 3200 K for 4.5 ps, cooled it to 1400 K in 9 ps and then to 100 K, and relaxed it. r²SCAN at 500 eV (PAW, Γ point, dipole correction) then relaxed it for up to 12 steps, towards 0.12 eV/Å. Atoms tagged 0 stayed where the potentials put them, and those tagged 2 moved as one body. The undoped stacks' and crystalline oxides' values were calculated beforehand in the DFT code, with the same PAW files. A threshold shift is the vacuum step of a blank, which is the same stack with a layer of HfO₂, less this stack's.", "check_against_measurements": "This method missed its check: for six elements, differences between mean shifts were 0.32 V off, where 0.25 was allowed and predicting no change gives 0.44. That supports a large change's direction, and not its size. The other quantities are unchecked. No measured shift was compared for Hg.", "limits": "There is no silicon channel, gate metal or fixed charge, and the layer was put at the interface by hand. The potentials have no explicit long-range electrostatics. PET-MAD's energies favour large dipoles more than r²SCAN's do, so it probably exaggerates differences between layers. The slab's free faces can set its gap. The melt's height is fixed by an assumed volume for each oxide, which the added thickness mostly repeats.", "note": "This is one small glass. Its step scatters from glass to glass by 0.6 to 1.2 V, depending on the layer, so only the mean of many is a prediction. A state's shares are as the DFT code divides it among the atoms, and another division would give other shares.", "zero_of_the_shifts": "The blank only adds HfO₂ to HfO₂, which should shift nothing, yet its vacuum step lies 0.26 ± 0.05 V from that of the stack with no layer, for an unknown cause. So the zero of these shifts is unsure by about that much, and those from the blank were mostly more negative than the measured ones.", "r2SCAN": {"vacuum_step_hafnia_less_silica_eV": -0.795, "slab_gap_eV": 0.503, "highest_filled_state_shares": {"O": 0.9, "Si": 0.0, "Hf": 0.01, "Hg": 0.08}, "lowest_empty_state_shares": {"O": 0.47, "Si": 0.02, "Hf": 0.01, "Hg": 0.5}, "threshold_shift_V": -0.827, "largest_force_left_eV_per_angstrom": 2.037, "dopants": {"Hg": {"effective_coordination_number": 2.13, "oxygen_bond_angstrom": 2.14, "share_of_its_oxygens_on_Si": 0.5, "share_of_its_oxygens_on_Hf": 0.5}}, "Si_O_Si_bridges": 44, "oxygens_on_one_Si": 8, "O_O_bonds": 1}, "structure_from_the_learned_potentials": {"cell_angstrom": [10.5, 10.5, 29.0], "elements": "O Si O Si O O O Si Si Si Si O O O O O O O Si O O O O O O O O Si Si O O O Si Si Si Si O O O O O Si O Si Si O O Si O O O Si Si Si O O Si O O O O O O O O O O Si Si O O Si O O O O Hf O Hf O Hf O O O O O O O Hf O O O O Hf O Hf Hf Hf Hf Hf O O O O O O O O Hf Hf O O O O O O O O Hf Hf O O Hf O Hf O O Hf O Hf O Hf O O Hf O Hf O Hf Hf O Hf O O Hg Hg Hg O Hg O O O Hg Hg Hg O O O O Hg", "tags": "1110001101110111100011001101110100101100111100011110000000010000010000011221121111111212211212212211222212111121112221121222222221121121221211221111111111111111", "positions_angstrom": [[6.212, 5.523, 14.15], [3.081, 1.796, 12.263], [6.615, 2.299, 10.237], [8.991, 2.382, 6.421], [5.299, 9.043, 7.32], [9.316, 6.219, 5.335], [2.652, 1.185, 13.729], [9.865, 1.189, 11.368], [4.609, 7.704, 7.903], [1.206, 3.704, 11.159], [6.083, 2.469, 11.792], [1.679, 9.666, 9.413], [9.418, 9.768, 7.683], [4.457, 2.108, 15.447], [6.869, 5.571, 9.585], [2.412, 3.271, 12.171], [4.245, 5.202, 9.694], [3.86, 3.095, 8.209], [1.38, 1.75, 6.78], [6.755, 5.609, 5.328], [0.204, 2.475, 10.829], [4.916, 7.624, 9.491], [10.026, 8.776, 5.334], [5.055, 3.831, 6.069], [5.74, 4.041, 11.953], [8.763, 0.964, 10.141], [8.08, 2.36, 7.775], [5.465, 6.197, 10.099], [9.523, 5.738, 11.67], [2.837, 6.336, 19.697], [10.437, 7.407, 7.533], [9.492, 1.413, 12.928], [5.292, 5.45, 6.001], [2.692, 6.386, 6.352], [2.476, 0.554, 9.37], [8.342, 5.941, 8.961], [5.748, 6.508, 11.686], [9.466, 5.584, 10.034], [0.071, 2.704, 6.694], [8.96, 0.892, 5.717], [1.89, 4.177, 9.758], [2.95, 1.486, 15.391], [0.337, 4.813, 11.97], [0.939, 9.081, 10.741], [9.948, 10.167, 6.184], [8.339, 5.241, 7.52], [8.464, 3.611, 5.502], [7.562, 1.506, 9.156], [0.237, 10.323, 11.501], [1.879, 8.2, 11.672], [4.674, 1.71, 12.07], [4.161, 2.634, 6.686], [5.199, 0.071, 7.835], [8.218, 5.172, 5.901], [0.951, 0.298, 6.182], [2.693, 2.35, 6.015], [10.4, 7.28, 5.902], [2.547, 5.174, 7.445], [3.906, 0.121, 8.814], [10.222, 8.328, 9.995], [8.208, 7.57, 8.802], [5.4, 6.366, 7.368], [3.919, 6.022, 5.318], [6.625, 0.3, 8.543], [1.715, 1.569, 8.344], [2.573, 1.046, 10.907], [4.995, 1.237, 6.709], [9.597, 8.398, 8.533], [3.162, 4.442, 8.773], [3.12, 7.67, 7.246], [1.366, 6.71, 5.5], [6.503, 5.328, 12.575], [7.826, 4.562, 18.163], [1.81, 9.747, 23.678], [1.81, 6.249, 23.682], [0.002, 5.831, 16.028], [4.004, 4.528, 19.427], [1.808, 2.747, 23.678], [6.654, 9.846, 18.172], [0.171, 6.222, 19.983], [4.147, 0.991, 19.574], [2.624, 7.83, 17.648], [2.917, 9.938, 19.087], [5.332, 6.237, 20.017], [5.4, 8.037, 18.05], [4.215, 4.5, 21.668], [8.174, 2.68, 19.738], [9.464, 4.505, 21.667], [2.96, 7.998, 23.254], [5.369, 9.76, 19.999], [0.072, 9.737, 20.102], [9.468, 7.997, 21.669], [0.058, 4.424, 18.079], [2.957, 0.998, 23.251], [6.735, 1.0, 21.865], [1.357, 6.256, 18.251], [0.374, 9.747, 22.149], [5.625, 6.249, 22.153], [3.909, 8.088, 19.361], [9.356, 8.059, 19.548], [9.461, 1.004, 21.666], [1.49, 4.5, 21.864], [9.501, 9.751, 23.617], [9.499, 2.752, 23.618], [5.375, 4.584, 17.975], [9.502, 6.249, 23.624], [0.479, 0.902, 18.039], [9.732, 7.186, 12.378], [1.469, 9.594, 17.383], [9.242, 4.476, 19.606], [6.739, 4.501, 21.862], [2.564, 4.605, 17.92], [0.172, 2.722, 19.984], [1.849, 2.442, 16.106], [4.211, 0.999, 21.668], [7.062, 6.249, 23.681], [4.252, 9.75, 23.626], [5.385, 2.817, 20.002], [6.827, 2.716, 18.194], [8.206, 1.0, 23.25], [7.924, 8.089, 17.828], [4.252, 6.247, 23.622], [8.211, 7.998, 23.252], [1.494, 7.999, 21.862], [2.957, 4.497, 23.252], [7.058, 2.751, 23.679], [6.742, 7.998, 21.864], [5.621, 2.75, 22.152], [7.06, 9.748, 23.679], [9.434, 0.924, 19.477], [7.996, 0.973, 17.943], [5.622, 9.748, 22.153], [7.657, 7.099, 16.776], [8.139, 6.353, 19.81], [0.372, 2.75, 22.149], [0.442, 9.4, 15.664], [8.209, 4.5, 23.252], [1.486, 0.998, 21.862], [1.36, 2.864, 18.042], [0.374, 6.25, 22.152], [5.437, 1.074, 18.066], [6.662, 6.252, 18.408], [4.216, 8.005, 21.671], [4.248, 2.749, 23.621], [6.863, 0.952, 14.692], [10.268, 0.159, 14.301], [5.309, 3.896, 15.0], [2.903, 2.564, 19.308], [4.885, 8.961, 15.086], [8.105, 5.184, 12.271], [6.506, 9.922, 16.054], [2.899, 0.072, 16.2], [3.199, 8.458, 13.226], [8.954, 4.399, 15.961], [7.0, 9.106, 12.425], [8.104, 9.677, 19.63], [0.179, 8.024, 18.054], [7.062, 2.064, 12.984], [7.408, 3.005, 16.144], [10.188, 6.8, 14.324]]}, "structure_after_r2SCAN": {"cell_angstrom": [10.5, 10.5, 29.0], "elements": "O Si O Si O O O Si Si Si Si O O O O O O O Si O O O O O O O O Si Si O O O Si Si Si Si O O O O O Si O Si Si O O Si O O O Si Si Si O O Si O O O O O O O O O O Si Si O O Si O O O O Hf O Hf O Hf O O O O O O O Hf O O O O Hf O Hf Hf Hf Hf Hf O O O O O O O O Hf Hf O O O O O O O O Hf Hf O O Hf O Hf O O Hf O Hf O Hf O O Hf O Hf O Hf Hf O Hf O O Hg Hg Hg O Hg O O O Hg Hg Hg O O O O Hg", "tags": "1110001101110111100011001101110100101100111100011110000000010000010000011221121111111212211212212211222212111121112221121222222221121121221211221111111111111111", "positions_angstrom": [[6.171, 5.517, 14.116], [3.126, 1.712, 12.034], [6.565, 2.542, 9.924], [8.991, 2.382, 6.421], [5.299, 9.043, 7.32], [9.316, 6.219, 5.335], [2.973, 0.72, 13.309], [9.806, 1.303, 11.329], [4.609, 7.704, 7.903], [1.199, 3.719, 11.179], [6.065, 2.54, 11.468], [1.68, 9.575, 9.361], [9.418, 9.768, 7.683], [4.876, 1.74, 14.806], [6.87, 5.572, 9.576], [2.334, 3.123, 12.206], [4.252, 5.21, 9.699], [3.86, 3.095, 8.209], [1.38, 1.75, 6.78], [6.755, 5.609, 5.328], [0.098, 2.602, 10.774], [4.909, 7.634, 9.496], [10.026, 8.776, 5.334], [5.055, 3.831, 6.069], [5.735, 4.049, 11.929], [8.67, 1.026, 10.159], [8.08, 2.36, 7.775], [5.478, 6.209, 10.084], [9.488, 5.684, 11.674], [3.491, 5.89, 18.829], [10.437, 7.407, 7.533], [9.639, 1.526, 12.954], [5.292, 5.45, 6.001], [2.692, 6.386, 6.352], [2.442, 0.484, 9.283], [8.342, 5.941, 8.961], [5.83, 6.541, 11.667], [9.454, 5.554, 10.042], [0.071, 2.704, 6.694], [8.96, 0.892, 5.717], [1.923, 4.192, 9.805], [3.384, 1.096, 14.89], [0.378, 4.886, 12.001], [0.879, 9.13, 10.709], [9.948, 10.167, 6.184], [8.339, 5.241, 7.52], [8.464, 3.611, 5.502], [7.538, 1.541, 9.09], [0.145, 10.407, 11.378], [1.656, 8.235, 11.763], [4.669, 1.773, 11.64], [4.161, 2.634, 6.686], [5.199, 0.071, 7.835], [8.218, 5.172, 5.901], [0.951, 0.298, 6.182], [2.693, 2.35, 6.015], [10.4, 7.28, 5.902], [2.547, 5.174, 7.445], [3.906, 0.121, 8.814], [10.152, 8.352, 10.022], [8.208, 7.57, 8.802], [5.4, 6.366, 7.368], [3.919, 6.022, 5.318], [6.625, 0.3, 8.543], [1.715, 1.569, 8.344], [2.428, 1.03, 10.775], [4.995, 1.237, 6.709], [9.597, 8.398, 8.533], [3.162, 4.442, 8.773], [3.12, 7.67, 7.246], [1.366, 6.71, 5.5], [6.51, 5.322, 12.552], [8.46, 4.171, 17.144], [2.513, 9.369, 22.707], [2.514, 5.871, 22.712], [0.686, 5.277, 15.148], [4.644, 4.131, 18.53], [2.511, 2.368, 22.708], [7.341, 9.466, 17.339], [0.79, 5.873, 19.04], [4.798, 0.6, 18.632], [3.25, 7.489, 16.898], [3.548, 9.489, 18.477], [6.006, 5.895, 19.004], [6.046, 7.66, 17.045], [4.918, 4.121, 20.698], [8.808, 2.337, 18.806], [10.168, 4.126, 20.697], [3.664, 7.62, 22.283], [6.067, 9.365, 19.031], [0.867, 9.31, 18.94], [10.171, 7.619, 20.698], [0.69, 4.076, 17.216], [3.66, 0.619, 22.28], [7.439, 0.622, 20.894], [2.009, 5.837, 17.358], [1.078, 9.369, 21.178], [6.329, 5.87, 21.182], [4.606, 7.626, 18.505], [9.964, 7.65, 18.59], [10.165, 0.625, 20.695], [2.193, 4.121, 20.893], [10.204, 9.373, 22.646], [10.202, 2.373, 22.648], [5.988, 4.205, 17.033], [10.206, 5.871, 22.654], [0.997, 0.636, 17.154], [9.556, 7.155, 12.383], [1.988, 9.242, 17.096], [9.835, 4.146, 18.672], [7.443, 4.122, 20.892], [3.225, 4.207, 17.005], [0.808, 2.359, 19.079], [2.257, 2.159, 15.33], [4.914, 0.62, 20.698], [7.765, 5.87, 22.711], [4.955, 9.372, 22.656], [6.062, 2.426, 19.025], [7.442, 2.317, 17.298], [8.91, 0.621, 22.28], [8.642, 7.866, 16.915], [4.955, 5.868, 22.651], [8.914, 7.62, 22.282], [2.198, 7.62, 20.892], [3.661, 4.118, 22.282], [7.762, 2.373, 22.709], [7.445, 7.619, 20.894], [6.325, 2.372, 21.182], [7.764, 9.369, 22.708], [10.014, 0.603, 18.562], [8.623, 0.602, 17.011], [6.326, 9.37, 21.183], [8.426, 6.853, 15.885], [8.734, 5.982, 18.779], [1.075, 2.371, 21.179], [1.112, 9.169, 15.009], [8.912, 4.121, 22.281], [2.189, 0.62, 20.891], [1.951, 2.521, 17.287], [1.077, 5.872, 21.182], [6.091, 0.656, 17.126], [7.275, 5.847, 17.348], [4.92, 7.626, 20.701], [4.952, 2.37, 22.65], [7.215, 0.672, 13.978], [10.678, 0.179, 14.101], [5.386, 3.696, 14.728], [3.561, 2.19, 18.462], [5.184, 8.423, 14.744], [8.111, 5.072, 12.295], [7.117, 9.504, 15.169], [3.395, -0.177, 15.888], [3.282, 8.355, 13.046], [9.579, 3.931, 14.941], [8.293, 8.485, 13.206], [8.799, 9.36, 18.801], [0.775, 7.534, 17.072], [7.192, 1.906, 12.389], [7.89, 2.612, 15.24], [11.032, 7.211, 14.258]]}, "run_times": ["melt and quench of 2 cells with the learned potential PET-MAD, 64 runs (160 atoms): 2,447 to 7,797 s each on 4 vCPUs (AMD EPYC, Intel Xeon).", "r²SCAN relaxation, 121 runs (160 atoms): 114 to 1,939 s each on 16 vCPUs (AMD EPYC, Intel Xeon).", "HSE06 single point, 3 runs (160 atoms): 553 to 1,151 s each on 16 vCPUs (AMD EPYC, Intel Xeon)."]}